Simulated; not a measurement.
{"formula": "UO2(SeO4)", "space_group": "P2_1/c", "property": "relaxed structure and formation energy", "method": {"name": "r²SCAN", "program": "dft", "known_error": "On compounds of Pa to Cm in our tests, with or without rVV10, it missed over 50 measured formation enthalpies by 0.07 to 0.08 eV per atom and 147 volumes by 2.2% on average. Its competing phases and elements may have used any of our builds. Put on one zero, their energies agreed within 0.13 meV per atom in nine of ten, but about one magnetic run in fifty ended in another state."}, "notes": ["The values with spin–orbit coupling rest on a further run, with no atom moved. All the others leave it out. With Pa to Cm we haven't tested the coupling's effect on the formation energy against measurement, and it can differ much between functionals and between programs.", "The hull is built from a list of measured and predicted phases of these elements, in the same method. Most of those were relaxed by a learned potential and then loosely by DFT, which in a few left the potential's cell as it was.", "In our tests the cohesive energies of Th to Cm missed by up to 1 eV per atom.", "A label such as O1 counts that element's sites, in the structure's order.", "The formation energy is relative to α-U, trigonal Se and O₂ molecules.", "Our list of phases has no other structure of this formula, so none was compared.", "Uranium has no stable isotope, so this crystal is radioactive.", "Where empty 5f levels set the gap, that in r²SCAN can be far narrower than a hybrid functional's, and we haven't tested it against measurement.", "With spin–orbit coupling a gap in r²SCAN is usually too narrow, so it needn't be nearer the real one than the gap without."], "caution": "Some of these results are doubtful; see the notes after them.", "structure": {"cell": {"a": 6.921, "b": 5.604, "c": 13.374, "beta": 104.11}, "sites": [["U", "4e", 0.1641, 0.2098, 0.3508], ["Se", "4e", 0.2972, 0.5505, 0.6121], ["O", "4e", 0.0745, 0.015, 0.7827], ["O", "4e", 0.1554, 0.7147, 0.1148], ["O", "4e", 0.1978, 0.1209, 0.0142], ["O", "4e", 0.2334, 0.5676, 0.91], ["O", "4e", 0.3235, 0.1062, 0.2183], ["O", "4e", 0.4847, 0.1413, 0.8988]], "relaxed_in": "r²SCAN", "before_relaxation": {"source": "a calculated one from the Materials Project", "space_group": "P2_1/c", "cell": {"a": 6.896, "b": 5.555, "c": 13.336, "beta": 104.33}, "sites": [["U", "4e", 0.1635, 0.205, 0.3513], ["Se", "4e", 0.2985, 0.5507, 0.6124], ["O", "4e", 0.0701, 0.0156, 0.7819], ["O", "4e", 0.1573, 0.7101, 0.1151], ["O", "4e", 0.1959, 0.1236, 0.0142], ["O", "4e", 0.2374, 0.5774, 0.9113], ["O", "4e", 0.3268, 0.1072, 0.2197], ["O", "4e", 0.4815, 0.1395, 0.8993]]}}, "values": {"formation_energy_eV_per_atom": -1.95, "energy_above_hull_meV_per_atom": 0, "cohesive_energy_eV_per_atom": 5.08, "band_gap_eV": 2.59, "gap_is_direct": true, "least_direct_gap_eV": 2.59, "density_g_per_cm3": 5.45, "volume_Å3_per_atom": 15.72, "magnetic_order": "none", "formation_energy_with_spin_orbit_eV_per_atom": -1.961, "band_gap_with_spin_orbit_eV": 2.21, "least_direct_gap_with_spin_orbit_eV": 2.21, "dimensions_of_bonding": 3, "is_polar": false, "nearest_neighbours_Å": {"Se–O": 1.63, "U–O": 1.76}, "neighbours": {"U": "7 O (2 at 1.76 to 1.82 and 5 at 2.31 to 2.46 Å, the nearest two 175° apart) [distorted UO₇ pentagonal bipyramid]", "Se": "4 O (2 at 1.63, 1 at 1.64 and 1 at 1.65 Å) [SeO₄ tetrahedron]", "O1": "2 U at 1.82 and 2.46 Å (152° apart)", "O2, O3, O5 and O6": "1 Se at 1.63 to 1.65 Å and 1 U at 2.31 to 2.38 Å", "O4": "1 U at 1.76 Å"}, "lowest_mixture_of_other_formulas": [{"formula": "UO2(SeO3)", "space_group": "P2_1/m", "share_of_atoms": 0.875, "formation_energy_eV_per_atom": -2.212, "structure_is_from": "the Materials Project"}, {"formula": "O2", "space_group": "C2/m", "share_of_atoms": 0.125, "formation_energy_eV_per_atom": -0.028, "structure_is_from": "the Materials Project"}], "energy_above_that_mixture_meV_per_atom": -11}, "measured": ["Measured at an unlisted temperature: a = 6.909 Å, b = 5.525 Å, c = 13.318 Å and β = 103.79° (Brandenburg and Loopstra, Acta Crystallographica B 34, 3734, 1978; COD 2106847). The relaxed volume is 1.9% larger. Only the cell is compared, since that entry's coordinates are uncertain.", "Measured on UO2SeO4 (phase not stated): formation enthalpy -1539.3 kJ/mol (298.15 K).", "Measured on UO2SeO4 (α): formation enthalpy -1539.3 kJ/mol, or -1.9942 eV/atom (single crystal, 298.15 K, solution calorimetry).", "Measured on UO2SeO4 (α): formation enthalpy -1539.3 kJ/mol (single crystal, 298.15 K, solution calorimetry).", "Measured: volume 15.43 Å³/atom (diffraction)."], "notes_on_the_results": {"notes": ["DFT reaches this structure both by itself and after a learned potential has taken the relaxation's first steps. No distortion of lower symmetry was looked for, except any that an order of spins or orbitals brings, so the crystal may be unstable against one.", "Through its 7 O, U shares corners with 2 U and 4 Se. Through its 4 O, Se shares corners with 4 U.", "The relaxed crystal is itself among the listed phases, one from the Materials Project, and the Materials Project or the COD lists a sample in its space group.", "No moments survive from a start with parallel spins.", "The band gap is direct, at Γ.", "Its band edges weren't searched for again with spin–orbit coupling, so its gap with that may be too wide."]}, "run_times": {"relaxation_and_ground_state": ["The learned potential PET-OMat, first guess at the structure, which DFT may not use (32 atoms): 13 s on 4 vCPUs (AMD EPYC).", "r²SCAN single point, 3 runs (32 atoms): from 16 s (24 k-points, spin-polarised) to 21 s (105 k-points) on 16 vCPUs (AMD EPYC), summing to 57 s.", "r²SCAN single point (32 atoms, 12 k-points): 14 s on 4 vCPUs (AMD EPYC).", "r²SCAN relaxation, 2 runs (32 atoms): 44 s (12 k-points, 6 steps) and 1.7 min (24 k-points, 11 steps) on 16 vCPUs (AMD EPYC).", "r²SCAN single point with band energies, 2 runs (32 atoms, 24 k-points): 10 s (bands at 6 k-points) and 28 s (bands at 63 k-points) on 16 vCPUs (AMD EPYC).", "r²SCAN+SOC single point with band energies (32 atoms, 12 k-points, bands at 15 k-points): 26 s on 16 vCPUs (AMD EPYC).", "Together these used 73 vCPU-minutes."]}}